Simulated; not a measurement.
{"formula": "C10H8Cl2Cu2N2", "space_group": "P-1", "property": "relaxed structure and formation energy", "method": {"name": "r²SCAN+rVV10", "program": "dft", "known_error": "On molecular and organic crystals with hydrogen in our tests, none with a Hubbard U, it put 14 formation energies 0.1 eV per atom below their measured enthalpies, and made volumes 5% too small, on average. Its competing phases and elements may have used any of our builds. Put on one zero, their energies agreed within 0.13 meV per atom in nine of ten, but about one magnetic run in fifty ended in another state."}, "notes": ["The hull is built from a list of measured and predicted phases of these elements, in the same method. Most of those were relaxed by a learned potential and then loosely by DFT, which in a few left the potential's cell as it was.", "In our tests the cohesive energies of 22 transition metals missed by 0.4 eV per atom on average, and a compound carries its elements' errors in proportion.", "The formation energy leaves out zero-point energy, which matters with so much hydrogen.", "The cohesive energy is relative to free atoms, and not to free molecules.", "An organic compound can lie far above the hull and still keep, since its bonds change only over high barriers.", "The groups are judged by their atoms' distances, and leave out bonds to metals.", "A label such as N1 counts that element's sites, in the structure's order.", "The formation energy is relative to N₂ molecules, H₂ molecules, fcc Cu, graphite and Cl₂ molecules.", "Another structure of this formula may hold other molecules, as an isomer does, and then isn't a form of the same compound.", "r²SCAN binds monovalent Cu in halides too weakly against divalent Cu and the metal, by 0.3 to 0.5 eV for each Cu atom in our tests against measurement. So it makes the real CuCl, CuBr and CuI unstable, and halides with less Cu too stable.", "r²SCAN+rVV10 puts Cu's and Ag's filled d levels too high, so such a compound's gap is typically 0.6 to 1.1 eV too narrow, and can close."], "structure": {"cell": {"a": 7.154, "b": 9.301, "c": 9.389, "alpha": 62.84, "beta": 73.41, "gamma": 85.67}, "sites": [["N", "2i", 0.114, 0.4175, 0.2082], ["N", "2i", 0.2884, 0.7089, 0.9968], ["H", "2i", 0.0523, 0.7402, 0.5567], ["H", "2i", 0.0673, 0.9659, 0.6275], ["H", "2i", 0.1026, 0.077, 0.0829], ["H", "2i", 0.2826, 0.3396, 0.8777], ["H", "2i", 0.3556, 0.9379, 0.9569], ["H", "2i", 0.3999, 0.172, 0.4544], ["H", "2i", 0.4349, 0.5561, 0.7217], ["H", "2i", 0.4399, 0.973, 0.3349], ["Cu", "2i", 0.134, 0.6101, 0.2419], ["Cu", "2i", 0.1799, 0.4584, 0.5274], ["C", "2i", 0.0126, 0.1479, 0.2794], ["C", "2i", 0.0198, 0.2733, 0.3191], ["C", "2i", 0.1075, 0.1718, 0.1186], ["C", "2i", 0.2072, 0.3196, 0.0034], ["C", "2i", 0.2077, 0.441, 0.0509], ["C", "2i", 0.3081, 0.6019, 0.9345], ["C", "2i", 0.3762, 0.8569, 0.9002], ["C", "2i", 0.4182, 0.6427, 0.7711], ["C", "2i", 0.4893, 0.2036, 0.3282], ["C", "2i", 0.4894, 0.9061, 0.7368], ["Cl", "2i", 0.1076, 0.2136, 0.7182], ["Cl", "2i", 0.3611, 0.6752, 0.3534]], "relaxed_in": "r²SCAN+rVV10", "before_relaxation": {"source": "a measured one from the Crystallography Open Database", "space_group": "P-1", "cell": {"a": 7.425, "b": 9.423, "c": 9.496, "alpha": 64.25, "beta": 74.12, "gamma": 88.5}, "sites": [["N", "2i", 0.115, 0.4317, 0.2033], ["N", "2i", 0.2932, 0.7214, 0.9944], ["H", "2i", 0.0453, 0.725, 0.584], ["H", "2i", 0.0557, 0.9307, 0.649], ["H", "2i", 0.1063, 0.1037, 0.0897], ["H", "2i", 0.2749, 0.3457, 0.9022], ["H", "2i", 0.3646, 0.9438, 0.934], ["H", "2i", 0.4175, 0.1726, 0.4283], ["H", "2i", 0.4386, 0.5728, 0.7408], ["H", "2i", 0.448, 0.9881, 0.3266], ["Cu", "2i", 0.1351, 0.6272, 0.2395], ["Cu", "2i", 0.2236, 0.4451, 0.5352], ["C", "2i", 0.0127, 0.1658, 0.2733], ["C", "2i", 0.0193, 0.2897, 0.3111], ["C", "2i", 0.1089, 0.1861, 0.1184], ["C", "2i", 0.2085, 0.3301, 0.0071], ["C", "2i", 0.2102, 0.4522, 0.0511], ["C", "2i", 0.3132, 0.6116, 0.9358], ["C", "2i", 0.38, 0.8677, 0.8953], ["C", "2i", 0.4235, 0.6496, 0.7787], ["C", "2i", 0.4891, 0.1998, 0.3214], ["C", "2i", 0.491, 0.9098, 0.7383], ["Cl", "2i", 0.0947, 0.2151, 0.7113], ["Cl", "2i", 0.3711, 0.6685, 0.3594]]}}, "values": {"formation_energy_eV_per_atom": -0.11, "energy_above_hull_meV_per_atom": 243, "cohesive_energy_eV_per_atom": 4.95, "band_gap_eV": 1.34, "gap_is_direct": false, "least_direct_gap_eV": 1.37, "density_g_per_cm3": 2.21, "volume_Å3_per_atom": 11.08, "magnetic_order": "none", "covalent_groups_of_non_metals_per_formula_unit": {"C10H8N2": 1}, "dimensions_of_bonding": 0, "is_polar": false, "nearest_neighbours_Å": {"H–C": 1.08, "N–C": 1.33, "N–Cu": 1.98, "Cu–Cl": 2.14}, "neighbours": {"N1 and N2": "2 C at 1.33 to 1.36 Å (119° apart) and 1 Cu at 1.98 to 2.03 Å", "H1, H2, H3, H4, H5, H6, H7 and H8": "1 C at 1.08 to 1.09 Å", "Cu1": "2 N at 1.98 and 2.03 Å (83° apart), 2 Cl at 2.36 and 2.41 Å and 2 Cu at 2.50 and 2.51 Å [CuN₂Cl₂, with angles of 83 to 130°]", "Cu2": "2 Cl at 2.14 Å (157° apart) and 3 Cu (1 at 2.50, 1 at 2.51 and 1 at 2.75 Å)", "C1, C3, C4, C8, C9 and C10": "1 H at 1.08 Å and 2 C at 1.39 Å (C–C–C 118 to 119°)", "C2 and C7": "1 H at 1.08 to 1.09 Å, 1 N at 1.33 to 1.34 Å and 1 C at 1.39 Å (N–C–C 123°)", "C5 and C6": "1 N at 1.35 to 1.36 Å and 2 C at 1.39 to 1.47 Å", "Cl1": "2 Cu at 2.14 and 2.36 Å (68° apart)", "Cl2": "2 Cu at 2.14 and 2.41 Å (66° apart)"}, "lowest_mixture_of_other_formulas": [{"formula": "NH4Cl", "space_group": "P-43m", "share_of_atoms": 0.5, "formation_energy_eV_per_atom": -0.706, "structure_is_from": "the Materials Project"}, {"formula": "C", "share_of_atoms": 0.417}, {"formula": "Cu", "share_of_atoms": 0.083}], "energy_above_that_mixture_meV_per_atom": 243}, "measured": ["Measured at an unlisted temperature: a = 7.425 Å, b = 9.423 Å, c = 9.496 Å, α = 64.25°, β = 74.12° and γ = 88.50° (Cui et al., Acta Crystallographica C, 2001; COD 2011850). The relaxed volume is 7.1% smaller. In the measured cell, the relaxed fractional coordinates put the farthest atom 0.36 Å from its measured place.", "Measured: volume 11.92 Å³/atom (293 K, diffraction)."], "notes_on_the_results": {"notes": ["DFT reaches this structure both by itself and after a learned potential has taken the relaxation's first steps. No distortion of lower symmetry was looked for, except any that an order of spins or orbitals brings, so the crystal may be unstable against one.", "Its volume ends 7% smaller than in the measured structure from which it began. The calculation leaves out thermal and zero-point expansion.", "Through its 2 N and 2 Cl, Cu1 shares corners with 2 Cu (Cu–Cl–Cu 66 to 68°). Through its 2 Cl, Cu2 shares corners with 2 Cu (Cu–Cl–Cu 66 to 68°). That count leaves out C.", "The strongest bonds, judged by their lengths, form separate Cu₄C₂₀N₄H₁₆Cl₄ groups, and the shortest contact between those is H–H at 2.38 Å. Between atoms other than H it is N–C at 3.26 Å.", "Another structure of this formula, a measured one (COD 4515044) in space group P2_1/c, lies 5 meV per atom above the crystal, which counts as a tie, and its volume is about 2% smaller.", "No moments survive from a start with parallel spins.", "The band gap is indirect, from Γ to a point near k = (0.05, 0.57, 0.32). The least direct gap lies at the zone-boundary point k = (0, 0.5, 0.5). Here k is in the reciprocal axes of the conventional cell."]}, "run_times": {"relaxation_and_ground_state": ["The learned potential PET-MAD, first guess at the structure, which DFT may not use (48 atoms): 19 s on 4 vCPUs (Intel Xeon).", "r²SCAN+rVV10 single point, 2 runs (48 atoms, spin-polarised): 11 s (18 k-points) and 23 s (3×3×3 k-mesh) on 16 vCPUs.", "r²SCAN+rVV10 relaxation, 5 runs (48 atoms): from 6 s (24 k-points, 2 steps) to 39 s (3×3×3 k-mesh, 13 steps) on 16 vCPUs, summing to 1.8 min.", "r²SCAN+rVV10 single point with band energies, 3 runs (48 atoms, 24 k-points): from 10 s (bands at 17 k-points) to 24 s (bands at 37 k-points) on 16 vCPUs, summing to 54 s.", "Together these used 54 vCPU-minutes."]}}